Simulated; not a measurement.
{"formula": "Cu2ZnSnS4", "space_group": "I-42m", "property": "self-trapping of a carrier as a small polaron", "of": {"carrier": "electron"}, "method": {"name": "r²SCAN supercell at one k-point, searched from several distortions in PBEsol, with the carrier's self-interaction avoided by taking its energy from an orbital of the distorted, neutral cell and its forces from a run with a twentieth of it, and corrected for the cell's size", "program": "VASP 6.6.1, with our DFT code for the permittivities, and pydefect 0.10.1 for the correction", "known_error": "In 34 cases in oxides and halides, of which only three were free holes, it agreed with measurement on whether a carrier traps itself."}, "notes": ["A starting distortion around a single atom was calculated for Sn and Cu, and for no other element.", "The values leave out spin–orbit coupling.", "The remaining notes are on the crystal's structure and ground state.", "r²SCAN puts Cu's and Ag's filled d levels too high, so such a compound's gap is typically 0.6 to 1.1 eV too narrow, and can close."], "caution": "Some of these results are doubtful; see the notes after them.", "structure": {"cell": {"a": 5.404, "c": 10.855}, "sites": [["Cu", "4d", 0, 0.5, 0.25], ["Zn", "2a", 0, 0, 0], ["Sn", "2b", 0, 0, 0.5], ["S", "8i", 0.2424, 0.2424, 0.1328]], "relaxed_in": "r²SCAN", "starting_structure": "a calculated one from the Materials Project"}, "values": {"trapping_energy_eV": 0.0}, "ground_state": {"method": "r²SCAN", "program": "our DFT code", "energy_above_hull_meV_per_atom": 5, "magnetic_order": "none"}, "notes_on_the_results": {"notes": ["The supercell has 48 atoms, and its images lie 10.1 Å apart. In that cell, at one mean-value k-point, away from Γ, VASP relaxed two starting distortions with PBEsol, in which none bound the electron, and then the likeliest of them with r²SCAN. In r²SCAN, at that k-point, the undistorted cell's lowest empty orbital is 50% on S, 31% on Sn, 13% on Cu and 5% on Zn, counting only what lies within spheres about the atoms, which would miss much of it if it is s-like. The electron's level is the energy of the lowest empty orbital of the distorted, neutral cell.", "A localised electron is only metastable, and costs 0.50 eV more than a free one at the conduction-band bottom. So the trapping energy is given as 0. Its level lies 0.14 eV above that edge, and the distortion costs 0.36 eV.", "23% of its orbital is on one Sn, with 46% in all on four S nearby. The Sn's 4 bonds to S, of 2.44 Å, lengthen by 0.12 Å.", "These energies already include pydefect's correction for the cell's small size, mostly for the ions' polarisation beyond it. It lowers the electron's energy by 0.06 eV and deepens its level by 0.11 eV, but those parts depend on the supercell, and only the totals belong to the crystal. The correction uses a high-frequency permittivity of 8.1 to 8.9 by axis, and a static permittivity of 10.5 to 11.2 by axis, from our DFT code's perturbation theory with r²SCAN. That functional gives this crystal a direct gap of only 0.33 eV, so the permittivity is a rough one, from a coarse k-mesh that avoids the points of high symmetry.", "Another form of this crystal is 3 meV per atom lower, so this one may be unstable to a distortion that this supercell can't hold."]}, "run_times": {"this_property": ["Our DFT code, r²SCAN DFPT permittivity and Born charges with their ground state (8 atoms, 75 k-points): 5.6 min on 4 vCPUs (AMD EPYC).", "Our DFT code, r²SCAN DFPT Γ-point phonons with their ground state (8 atoms, 75 k-points): 5.6 min on 16 vCPUs (AMD EPYC).", "pydefect, finite-size charge corrections: 3 s on 4 vCPUs (AMD EPYC)."]}}